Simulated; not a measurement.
{"formula": "MgFe4(PO4)4", "space_group": "P-1", "property": "band gap", "method": {"name": "HSE06, without phonons or spin–orbit coupling", "program": "dft", "known_error": "In our tests on 44 magnetic insulators of 3d metals, HSE06 missed the measured gap, mostly an edge of absorption, by 0.7 eV on average, and was usually too wide."}, "notes": ["Whether the gap is direct is judged in the zone of the magnetic cell, which is twice as large as the crystal's primitive cell and folds its bands.", "The remaining notes are on the crystal's structure and ground state.", "r²SCAN+U can choose the wrong magnetic order, or give one to a crystal that really has none."], "values": {"band_gap_eV": 1.82, "gap_type": "indirect, but nearly direct", "least_direct_gap_eV": 1.84, "sizes_of_the_largest_moments_within_atomic_spheres_μB": {"Fe": 3.91, "O": 0.11}}, "structure": {"cell": {"a": 5.285, "b": 7.74, "c": 8.659, "alpha": 85.93, "beta": 86.26, "gamma": 73.47}, "sites": [["Mg", "1a", 0, 0, 0], ["Fe", "2i", 0.0452, 0.2072, 0.4769], ["Fe", "2i", 0.4321, 0.3118, 0.9763], ["P", "2i", 0.1055, 0.695, 0.1832], ["P", "2i", 0.3622, 0.8115, 0.6885], ["O", "2i", -0.0095, 0.3475, 0.6522], ["O", "2i", 0.127, 0.2375, 0.9278], ["O", "2i", 0.1889, 0.969, 0.5851], ["O", "2i", 0.2341, 0.8516, 0.1713], ["O", "2i", 0.2448, 0.6592, 0.6512], ["O", "2i", 0.3145, 0.5329, 0.1169], ["O", "2i", 0.3172, 0.8531, 0.86], ["O", "2i", 0.3456, 0.2246, 0.3574]], "relaxed_in": "r²SCAN+U (U = 2.5 eV on Fe)", "starting_structure": "a calculated one from the Alexandria database"}, "ground_state": {"method": "r²SCAN+U", "program": "dft", "energy_above_hull_meV_per_atom": 85, "band_gap_eV": 1.22, "magnetic_order": "antiferromagnetic"}, "run_times": {"this_property": ["HSE06 single point with band energies (50 atoms, 12 k-points, bands at 4 k-points, spin-polarised): 74 s on 32 vCPUs (AMD EPYC)."]}}